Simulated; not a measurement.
{"formula": "Tb4GaSbS9", "space_group": "Aea2", "property": "the band gap in LAK, TASK, mTASK or HLE17, semilocal stand-ins for a hybrid", "method": {"name": "a meta-GGA made for gaps, starting from the crystal as relaxed in r²SCAN", "program": "VASP 6.6.1", "settings": {"functional": "TASK"}, "run_in": "TASK", "in_general": "Each meta-GGA is self-consistent on the ground state's structure and magnetic order, without spin–orbit coupling. Against measured gaps, our mean signed errors for s–p semiconductors and for insulators over 4.5 eV were: TASK +0.1 and −0.5 eV, mTASK +0.4 and +0.5, LAK −0.2 and −2.4, HLE17 −0.3 and −1.7, and r²SCAN −0.6 and −2.5. All were low for oxides with empty d shells, and TASK averaged −0.7 in oxides and fluorides. VASP gives the levels, and our own scripts find the band edges. Any check in GPAW calls Libxc through a wrapper of our own for LAK and HLE17, and makes some of its PAW files afresh.", "caveats": ["Our PAW files hold the 4f electrons of Tb in the core, as those of a trivalent ion, so its 4f moments and levels are left out unless a method treats that shell by name."]}, "values": {"band_gap_in_TASK_in_eV": 3.23, "excess_of_the_least_direct_gap_over_the_band_gap_in_TASK_in_eV": 0.05}, "structure": {"cell": {"a": 13.535, "b": 13.895, "c": 14.151}, "sites": [["Tb", "8b", 0.0997, 0.1719, 0], ["Tb", "8b", 0.104, 0.1096, 0.4526], ["Tb", "8b", 0.1857, 0.1661, 0.7187], ["Tb", "8b", 0.1878, 0.3904, 0.4916], ["Ga", "8b", 0.0906, 0.3949, 0.2272], ["Sb", "8b", 0.114, 0.4207, 0.7635], ["S", "4a", 0, 0, 0.0078], ["S", "4a", 0, 0, 0.6349], ["S", "8b", 0.0125, 0.1927, 0.8199], ["S", "8b", 0.0694, 0.2538, 0.5751], ["S", "8b", 0.0816, 0.0941, 0.2561], ["S", "8b", 0.0997, 0.4093, 0.9361], ["S", "8b", 0.1886, 0.3011, 0.1324], ["S", "8b", 0.1972, 0.4867, 0.3154], ["S", "8b", 0.2444, 0.2324, 0.3868], ["S", "8b", 0.2466, 0.0579, 0.0711]], "relaxed_in": "r²SCAN", "starting_structure": "a measured one from the Crystallography Open Database"}, "notes_on_the_results": {"notes": ["Band gap in TASK, by VASP, on the structure that r²SCAN gave: 3.23 eV, indirect, from a point near k = (0.32, 0.01, 0) to a point near k = (0.42, 0, 1). The least direct gap is 3.29 eV, at a point near k = (0.32, 0.01, 0). Here k is in the reciprocal axes of the conventional cell.", "Band gap in r²SCAN itself, by our DFT code in the ground state: 2.60 eV, indirect, from a point near k = (0.35, 0.03, 0) to the zone-boundary point k = (0, 0, 1)."]}, "run_times": {"this_calculation": ["VASP, TASK ground state and band-edge search (60 atoms, 8 k-points): 7.4 h on 16 vCPUs (Intel Xeon)."]}}